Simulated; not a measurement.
{"formula": "La3Co2Cu", "space_group": "P2_1/c", "property": "electric field gradients and quadrupole couplings", "method": {"name": "r²SCAN", "program": "dft", "known_error": "In our tests on 74 crystals, 83 quadrupole couplings of various elements lay typically 10% from the measured ones, and within 25% four times in five, though small ones can be far off."}, "notes": ["The gradients are for atoms at rest. Vzz is the tensor's principal value of largest size. A coupling is the size of eQVzz/h, for the isotope's tabulated quadrupole moment Q (Stone, IAEA, INDC(NDS)-0833, 2021). A site's number counts its element's sites in the structure's order.", "The remaining notes are on the crystal's structure and ground state.", "r²SCAN puts the magnetic metals Cr, Fe and Co too low in energy beside many of their compounds, so one that has been made can seem unstable, most of all where that element is among its competing phases."], "structure": {"cell": {"a": 5.995, "b": 11.646, "c": 8.394, "beta": 109.31}, "sites": [["La", "4e", 0.2056, 0.2323, 0.3452], ["La", "4e", 0.2082, 0.5852, 0.9765], ["La", "4e", 0.2899, 0.5436, 0.5838], ["Co", "4e", 0.1598, 0.5076, 0.2907], ["Co", "4e", 0.3685, 0.1396, 0.6579], ["Cu", "4e", 0.3656, 0.7005, 0.3107]], "relaxed_in": "r²SCAN", "starting_structure": "a calculated one from the Alexandria database"}, "values": {"sites": {"La1": {"Vzz_1e21_V_per_m2": -13.3, "asymmetry": 0.65, "isotope": "139La", "quadrupole_coupling_size_MHz": 66.2, "highest_NQR_line_MHz": 13.6}, "La2": {"Vzz_1e21_V_per_m2": -6.77, "asymmetry": 0.67, "isotope": "139La", "quadrupole_coupling_size_MHz": 33.7, "highest_NQR_line_MHz": 6.89}, "La3": {"Vzz_1e21_V_per_m2": 18.6, "asymmetry": 0.67, "isotope": "139La", "quadrupole_coupling_size_MHz": 92.7, "highest_NQR_line_MHz": 18.9}, "Co1": {"Vzz_1e21_V_per_m2": 8.57, "asymmetry": 0.68, "isotope": "59Co", "quadrupole_coupling_size_MHz": 87.1, "highest_NQR_line_MHz": 17.8}, "Co2": {"Vzz_1e21_V_per_m2": -10.3, "asymmetry": 0.01, "isotope": "59Co", "quadrupole_coupling_size_MHz": 105, "highest_NQR_line_MHz": 22.5}, "Cu": {"Vzz_1e21_V_per_m2": -7.9, "asymmetry": 0.34, "Vzz_axis": "towards a neighbouring Co", "isotope": "63Cu", "quadrupole_coupling_size_MHz": 42.0, "highest_NQR_line_MHz": 21.4}}}, "ground_state": {"method": "r²SCAN", "program": "dft", "energy_above_hull_meV_per_atom": 95, "magnetic_order": "none"}, "notes_on_the_results": {"notes": ["By Löwdin's projections, Cu's d orbitals hold 9.70 electrons, and dxy + dx²−y² − (dxz + dyz)/2 − dz² is +0.04, with z along the axis of Vzz. These counts move charge from anions to cations, so they compare only between sites with like neighbours, and to about 0.03 electron. A positive imbalance makes Vzz more positive, but uneven p orbitals, which aren't counted, often outweigh it.", "At La1, La2, La3, Co1 and Co2, a coarser mesh of k-points may change the gradient by up to a quarter, or by 0.04 × 10²¹ V/m² where it is small."]}, "run_times": {"this_property": ["r²SCAN single point with electric field gradients, 2 runs (24 atoms): 98 s (180 k-points) and 1.8 min (352 k-points) on 16 vCPUs (Intel Xeon).", "r²SCAN single point (24 atoms, 180 k-points): 1.8 min on 16 vCPUs (Intel Xeon).", "Together these used 85 vCPU-minutes."]}}